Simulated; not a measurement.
{"property": "hyperfine couplings of a paramagnetic defect, as ESR and ENDOR would see them", "host": "4H-SiC", "formula": "SiC", "defect": "As on a site of Si next to an interstitial O", "symbol": "As_Si–O_i", "charge": 0, "spin_S": "1/2", "lies_on": "the quasi-cubic site of Si", "method": "Every coupling is calculated by DFT, and not measured, in the plane-wave PAW program VASP 6.6.1 (a patched build), with the tensors as in Szász, Hornos, Marsman and Gali (Phys. Rev. B 88, 075202). Each is under its method's name: the screened hybrid HSE06; DD-PBE0, an unscreened hybrid with a share of 1/ε∞ = 0.151 of exact exchange (with ε∞ from r²SCAN in our DFT code); the meta-GGA r²SCAN; or the GGA PBEsol. With less exact exchange a trapped carrier tends to spread further. The cell has 160 sites, on r²SCAN's lattice from our DFT code, with the Γ point alone, a cutoff of 400 eV and the PAW files As_GW, C, O and Si_GW. The starting structure and the spin came from an earlier search over sites, shapes and spins, in r²SCAN and HSE06 in our DFT code. HSE06 relaxed it at that spin, aiming at forces under 0.05 eV/Å. Each method was then made self-consistent at that one structure and spin, from HSE06's orbitals. To show the one k-point's error, which is probably smaller in the hybrids, PBEsol was also run on a 2×2×2 Monkhorst–Pack mesh. The contact term includes VASP's perturbative term for the core's polarisation at C and O, which VASP finds with a GGA's potential in every method. It leaves out the frozen core's polarisation at As and Si. The calculation is scalar-relativistic, with no spin–orbit coupling, and so has no g shift and no orbital term. It has no vibrations either. Nuclear spins, moments and abundances are from EasySpin's table, after Stone (IAEA INDC(NDS)-0658 and 0650).", "lab_check": "For nuclei other than transition-metal guests' own, the method passed its check against 73 measured couplings of 45 centres: HSE06's median error in a coupling's size was 7%, with 65 within 30%. DD-PBE0's was 7%, r²SCAN's 10% and PBEsol's 19%. HSE06's median error in 16 measured quadrupole couplings' sizes was 8%, and 58 of 71 centres had the point group of their source's model. Signs weren't checked, and many of the measured values were read from abstracts or from others' tables. Another 8 measured centres have no finished calculation.", "known_error": "In tests in HSE06 on a few centres, the largest coupling of the atom with the most spin changed by up to 7% in a cell twice as large (5 centres, in SiC, AlN, Si₃N₄ and HfO₂), by up to 3% with a higher cutoff and finer grids (9 centres), and by under 1% when relaxed further (10). In the first two of those tests, weaker couplings changed by up to 11% and 6%. All of those were at the Γ point. For five more centres in smaller cells of InGaZnO₄, In₂O₃ and ZnO, three of them at a mean-value point, the higher cutoff and finer grids changed none by over 4%. In narrower gaps the spin reaches further, and the errors are larger: for Se⁺ in Si, in PBEsol, 512 sites on a mesh changed the nearest Si's coupling by about 20%, and a weaker one by over a factor of two. Each PAW file was tested on a few small radicals or free ions, against all-electron X2C in PySCF in the same functional, with the coupling's operator by our own code. Each isotope below has VASP's error in a for the worst test with s-like spin, and for the worst with pure p or d spin, whose a comes from polarisation alone, where there was such a test. Those errors are percentages of the all-electron HSE06 value, and a positive one lies on the side away from zero. With p or d spin, much of r²SCAN's and PBEsol's difference from HSE06 in a is this error in the core's treatment, so b and the atoms' spins compare the functionals more fairly. The field gradients weren't tested in that way. Quadrupole couplings of B, Zn, Ga, Ge and In may be somewhat off. Searching 61 defects again, with three times the random moves, found a lower state at 7 of their 183 stable charges (4%).", "definitions": "Couplings are for H = S·A·I, with the state's whole spin S, and include the sign of the isotope's magnetic moment. The isotropic part a is the contact term. The axial part b is half of the dipolar principal value of largest size, so an axial tensor has a + 2b along its axis and a − b across it. At g = 2, 28.0 MHz splits a line by 1 mT. Vzz is the electric field gradient's principal value of largest size, and η is |Vxx − Vyy|/|Vzz|. In the methods other than HSE06, b and Vzz are from the principal values whose axes lie nearest to HSE06's. An atom's spin is the net spin, in electrons, of all the space that is nearer to it than to any other atom, so a vacancy's is shared among its neighbours. The parts by angular momentum are those within its PAW sphere, which misses much of a diffuse orbital and can take in some of a neighbour's. Places are in Å from the defect's middle. They and the axes are in the Cartesian frame of the primitive cell below. A small v is a vacancy.", "notes": ["In the search this charge was never the lowest, at any Fermi level in the gap, so it would be seen only out of equilibrium, as after light or irradiation.", "In HSE06 17% of the net spin lies on the half of the cell's atoms that are furthest from the defect and from its main spins, so its couplings probably depend on the cell's size.", "In PBEsol on the mesh a level is partly filled, or a filled one lies above an empty one, so there the state isn't a gapped ground state at this spin."], "structure_in_HSE06": {"in_words": "One As lies on a 4-fold site of Si, with 4 C at 1.89 to 1.92 Å. One O lies between the sites, with 1 C at 1.38 Å and 2 Si at 1.63 to 2.06 Å. Those two atoms are 2.67 Å apart. Of the host's other atoms, these have drawn apart: Si–C from 1.90 to 2.82 Å.", "atoms_as_element_x_y_z_spin": ["As -1.03 0.31 0.79 0.01", "O 1.03 -0.31 -0.79 0.01", "C 0.57 -0.63 0.47 0.01", "Si 0.63 -0.57 -2.35 0.19", "C -0.99 0.31 2.69 0.00", "C -2.54 -0.61 0.05 0.01", "C -0.96 2.09 0.05 0.01", "Si 2.16 0.32 0.81 0.00", "C 2.23 0.36 -2.65 0.03"]}, "spin_on_all_atoms_by_element": {"HSE06": {"As": 0.01, "C": 0.29, "O": 0.01, "Si": 0.69}, "DD-PBE0": {"As": 0.01, "C": 0.3, "O": 0.01, "Si": 0.68}, "r²SCAN": {"As": 0.01, "C": 0.3, "O": 0.01, "Si": 0.68}, "PBEsol": {"As": 0.01, "C": 0.32, "O": 0.01, "Si": 0.66}, "PBEsol on the mesh": {"As": 0.01, "C": 0.34, "O": 0.01, "Si": 0.65}}, "isotopes": {"⁷⁵As": {"I": "3/2", "γ/2π_MHz/T": 7.315, "Q_barn": 0.314, "natural_abundance_percent": 100.0, "tests_on_radicals": {"with s-like spin": {"all_electron_a_in_HSE06_MHz": 1127, "VASP's_error_percent": {"HSE06": 2, "r²SCAN": -3, "PBEsol": 3}}, "with pure p spin": {"all_electron_a_in_HSE06_MHz": -25.0, "VASP's_error_percent": {"HSE06": 43, "r²SCAN": 218, "PBEsol": -30}}, "VASP's_error_in_b_in_HSE06_percent": 1}}, "¹⁷O": {"I": "5/2", "γ/2π_MHz/T": -5.774, "Q_barn": -0.0256, "natural_abundance_percent": 0.038, "tests_on_radicals": {"with s-like spin": {"all_electron_a_in_HSE06_MHz": -275, "VASP's_error_percent": {"HSE06": 3, "r²SCAN": 15, "PBEsol": 6}}, "with pure p spin": {"all_electron_a_in_HSE06_MHz": -58.8, "VASP's_error_percent": {"HSE06": 5, "r²SCAN": 69, "PBEsol": 19}}, "VASP's_error_in_b_in_HSE06_percent": 2}}, "²⁹Si": {"I": "1/2", "γ/2π_MHz/T": -8.465, "natural_abundance_percent": 4.6832, "tests_on_radicals": {"with s-like spin": {"all_electron_a_in_HSE06_MHz": -416, "VASP's_error_percent": {"HSE06": 1, "r²SCAN": -5, "PBEsol": 2}}, "with pure p spin": {"all_electron_a_in_HSE06_MHz": -145, "VASP's_error_percent": {"HSE06": 3, "r²SCAN": -15, "PBEsol": 8}}, "VASP's_error_in_b_in_HSE06_percent": -1}}, "¹³C": {"I": "1/2", "γ/2π_MHz/T": 10.708, "natural_abundance_percent": 1.07, "tests_on_radicals": {"with s-like spin": {"all_electron_a_in_HSE06_MHz": 288, "VASP's_error_percent": {"HSE06": 1, "r²SCAN": 9, "PBEsol": 5}}, "with pure p spin": {"all_electron_a_in_HSE06_MHz": 83.2, "VASP's_error_percent": {"HSE06": 5, "r²SCAN": 40, "PBEsol": 19}}, "VASP's_error_in_b_in_HSE06_percent": 3}}}, "about_the_shells": "No symmetry was imposed on the runs. The approximate point group has those of the crystal's operations that keep the nearby atoms within 0.07 Å (0.2 Å in a flexible network, if its bonds match), and the main spins and their couplings within 15%, in HSE06 or on a mesh if one was run. Spins and tensors are averaged over it, since the supercell and its k-point often have less symmetry than the defect. Where they split like nuclei by more than that, the group found is too low. A shell is the nuclei of one element that lie about as far from the defect's middle and whose principal values match within about 5% of the largest, by symmetry or by chance. Its values are their mean, and its place, neighbours and axis are those of one of them. Only the defect's own atoms, those with the most spin and the most strongly coupled are given, and none that lies nearly as close to the defect's image in the next cell. The values are for one frozen structure, whose spin can be gathered on fewer atoms than ESR finds. A real centre that hops or tunnels between like distortions shows their average, and one on another of the host's sites may differ.", "approximate_point_group": "C1", "shells": [{"nucleus": "⁷⁵As", "count": 1, "role": "the defect's own", "caution": "Some of these results are doubtful; see the notes after them.", "place_Å": "-1.03 0.31 0.79", "from_the_nearest_atom_with_the_most_spin_Å": 3.66, "neighbours": "4 C at 1.89 to 1.92 Å", "spin_on_each_atom": {"HSE06": 0.007, "DD-PBE0": 0.009, "r²SCAN": 0.008, "PBEsol": 0.012, "PBEsol on the mesh": 0.008}, "spin_in_its_sphere_in_HSE06": {"s": 0.004, "p": 0.001, "d": 0.001}, "isotropic_a_MHz": {"HSE06": 101, "DD-PBE0": 118, "r²SCAN": 111, "PBEsol": 163, "PBEsol on the mesh": 80.6}, "axial_b_MHz": {"HSE06": 1.47, "DD-PBE0": 1.59, "r²SCAN": 1.67, "PBEsol": 1.94, "PBEsol on the mesh": 0.7}, "principal_values_in_HSE06_MHz": [104, 99.2, 99.0], "axis_of_b_in_HSE06": "0.08 -0.15 0.99", "quadrupole_coupling_eQVzz/h_MHz": {"HSE06": -27.6, "DD-PBE0": -27.0, "r²SCAN": -28.0, "PBEsol": -25.7, "PBEsol on the mesh": -24.4}, "η_in_HSE06": 0.56, "notes_on_the_results": {"caution": ["Between the one k-point and the mesh, PBEsol differs by over a third in this shell's largest hyperfine coupling, so every method is rough there."]}}, {"nucleus": "¹⁷O", "count": 1, "role": "the defect's own", "place_Å": "1.03 -0.31 -0.79", "from_the_nearest_atom_with_the_most_spin_Å": 1.63, "neighbours": "1 C at 1.38 Å and 2 Si at 1.63 to 2.06 Å", "spin_on_each_atom": {"HSE06": 0.01, "DD-PBE0": 0.01, "r²SCAN": 0.01, "PBEsol": 0.01, "PBEsol on the mesh": 0.01}, "spin_in_its_sphere_in_HSE06": {"s": 0.004}, "isotropic_a_MHz": {"HSE06": -41.1, "DD-PBE0": -40.4, "r²SCAN": -39.9, "PBEsol": -38.3, "PBEsol on the mesh": -37.2}, "core's_part_of_a_in_HSE06_MHz": -0.89, "axial_b_MHz": {"HSE06": -0.42, "DD-PBE0": -0.4, "r²SCAN": -0.41, "PBEsol": -0.34, "PBEsol on the mesh": -0.34}, "principal_values_in_HSE06_MHz": [-42.0, -40.8, -40.6], "axis_of_b_in_HSE06": "0.34 0.64 0.69", "quadrupole_coupling_eQVzz/h_MHz": {"HSE06": -9.13, "DD-PBE0": -9.02, "r²SCAN": -9.05, "PBEsol": -8.6, "PBEsol on the mesh": -8.6}, "η_in_HSE06": 0.34}, {"nucleus": "²⁹Si", "count": 1, "role": "the one with the most spin in HSE06", "place_Å": "0.63 -0.57 -2.35", "neighbours": "1 O at 1.63 Å and 3 C at 1.85 to 1.87 Å", "spin_on_each_atom": {"HSE06": 0.191, "DD-PBE0": 0.179, "r²SCAN": 0.199, "PBEsol": 0.145, "PBEsol on the mesh": 0.145}, "spin_in_its_sphere_in_HSE06": {"s": 0.013, "p": 0.051, "d": 0.021}, "isotropic_a_MHz": {"HSE06": -111, "DD-PBE0": -106, "r²SCAN": -113, "PBEsol": -97.9, "PBEsol on the mesh": -82.8}, "axial_b_MHz": {"HSE06": -19.1, "DD-PBE0": -17.9, "r²SCAN": -20.2, "PBEsol": -14.5, "PBEsol on the mesh": -14.5}, "principal_values_in_HSE06_MHz": [-150, -92.6, -92.2], "axis_of_b_in_HSE06": "0.10 0.01 0.99"}, {"nucleus": "¹³C", "count": 1, "caution": "Some of these results are doubtful; see the notes after them.", "place_Å": "-1.00 0.31 -2.52", "from_the_nearest_atom_with_the_most_spin_Å": 1.86, "neighbours": "4 Si at 1.86 to 1.88 Å", "spin_on_each_atom": {"HSE06": 0.026, "DD-PBE0": 0.025, "r²SCAN": 0.026, "PBEsol": 0.024, "PBEsol on the mesh": 0.024}, "spin_in_its_sphere_in_HSE06": {"s": 0.006, "p": -0.002}, "isotropic_a_MHz": {"HSE06": 46.9, "DD-PBE0": 46.2, "r²SCAN": 49.1, "PBEsol": 42.1, "PBEsol on the mesh": 26.1}, "core's_part_of_a_in_HSE06_MHz": 1.96, "axial_b_MHz": {"HSE06": 0.25, "DD-PBE0": 0.23, "r²SCAN": 0.25, "PBEsol": 0.21, "PBEsol on the mesh": 0.59}, "principal_values_in_HSE06_MHz": [47.4, 46.8, 46.6], "axis_of_b_in_HSE06": "0.92 -0.27 0.27", "notes_on_the_results": {"caution": ["Between the one k-point and the mesh, PBEsol differs by over a third in this shell's largest hyperfine coupling, so every method is rough there."]}}, {"nucleus": "¹³C", "count": 1, "place_Å": "0.58 2.95 -2.46", "from_the_nearest_atom_with_the_most_spin_Å": 3.52, "neighbours": "4 Si at 1.88 to 1.90 Å", "spin_on_each_atom": {"HSE06": 0.007, "DD-PBE0": 0.007, "r²SCAN": 0.007, "PBEsol": 0.008, "PBEsol on the mesh": 0.009}, "spin_in_its_sphere_in_HSE06": {"s": 0.005, "p": 0.001}, "isotropic_a_MHz": {"HSE06": 35.1, "DD-PBE0": 35.5, "r²SCAN": 33.4, "PBEsol": 35.8, "PBEsol on the mesh": 41.3}, "core's_part_of_a_in_HSE06_MHz": 0.92, "axial_b_MHz": {"HSE06": 0.26, "DD-PBE0": 0.25, "r²SCAN": 0.25, "PBEsol": 0.21, "PBEsol on the mesh": 0.25}, "principal_values_in_HSE06_MHz": [35.6, 35.0, 34.6], "axis_of_b_in_HSE06": "0.21 0.95 -0.24"}, {"nucleus": "¹³C", "count": 1, "place_Å": "3.64 -2.36 -2.45", "from_the_nearest_atom_with_the_most_spin_Å": 3.51, "neighbours": "4 Si at 1.89 Å", "spin_on_each_atom": {"HSE06": 0.006, "DD-PBE0": 0.006, "r²SCAN": 0.006, "PBEsol": 0.007, "PBEsol on the mesh": 0.008}, "spin_in_its_sphere_in_HSE06": {"s": 0.004}, "isotropic_a_MHz": {"HSE06": 33.4, "DD-PBE0": 33.8, "r²SCAN": 31.9, "PBEsol": 34.2, "PBEsol on the mesh": 38.2}, "core's_part_of_a_in_HSE06_MHz": 1.0, "axial_b_MHz": {"HSE06": -0.05, "DD-PBE0": -0.05, "r²SCAN": -0.06, "PBEsol": -0.04, "PBEsol on the mesh": -0.15}, "principal_values_in_HSE06_MHz": [33.5, 33.4, 33.3]}, {"nucleus": "¹³C", "count": 1, "place_Å": "-2.50 -2.36 -2.46", "from_the_nearest_atom_with_the_most_spin_Å": 3.6, "neighbours": "4 Si at 1.88 to 1.90 Å", "spin_on_each_atom": {"HSE06": 0.006, "DD-PBE0": 0.006, "r²SCAN": 0.006, "PBEsol": 0.007, "PBEsol on the mesh": 0.009}, "spin_in_its_sphere_in_HSE06": {"s": 0.004}, "isotropic_a_MHz": {"HSE06": 32.4, "DD-PBE0": 32.6, "r²SCAN": 30.4, "PBEsol": 32.6, "PBEsol on the mesh": 43.0}, "core's_part_of_a_in_HSE06_MHz": 0.96, "axial_b_MHz": {"HSE06": 0.27, "DD-PBE0": 0.26, "r²SCAN": 0.25, "PBEsol": 0.23, "PBEsol on the mesh": 0.22}, "principal_values_in_HSE06_MHz": [32.9, 32.3, 31.9], "axis_of_b_in_HSE06": "0.74 0.68 0.03"}, {"nucleus": "²⁹Si", "count": 1, "caution": "Some of these results are doubtful; see the notes after them.", "place_Å": "-0.95 0.29 -4.40", "from_the_nearest_atom_with_the_most_spin_Å": 2.73, "neighbours": "4 C at 1.88 to 1.89 Å", "spin_on_each_atom": {"HSE06": 0.055, "DD-PBE0": 0.052, "r²SCAN": 0.055, "PBEsol": 0.044, "PBEsol on the mesh": 0.042}, "spin_in_its_sphere_in_HSE06": {"s": 0.003, "p": 0.005, "d": 0.011}, "isotropic_a_MHz": {"HSE06": -26.3, "DD-PBE0": -27.0, "r²SCAN": -24.0, "PBEsol": -31.0, "PBEsol on the mesh": -9.29}, "axial_b_MHz": {"HSE06": -1.84, "DD-PBE0": -1.8, "r²SCAN": -1.68, "PBEsol": -1.6, "PBEsol on the mesh": -1.59}, "principal_values_in_HSE06_MHz": [-29.9, -24.5, -24.3], "axis_of_b_in_HSE06": "0.84 -0.38 0.39", "notes_on_the_results": {"caution": ["Between the one k-point and the mesh, PBEsol differs by over a third in this shell's largest hyperfine coupling, so every method is rough there."]}}], "agreement_between_methods": {"about": "Each is against HSE06. The overlap is 1 − Σ|s − s′|/Σ(|s| + |s′|) over all atoms, and is 1 where their spins are the same. The counts and the mean are over the shells above that have a principal value of 5 MHz or more in HSE06, and the mean is of the changes' sizes, in the principal value whose axis lies nearest to that of HSE06's largest.", "DD-PBE0": {"overlap_of_the_atoms'_spins": 0.97, "shells_with_the_same_sign_of_a": "8 of 8", "same_strongest_shell": true, "mean_change_in_the_largest_principal_value_percent": 4}, "r²SCAN": {"overlap_of_the_atoms'_spins": 0.98, "shells_with_the_same_sign_of_a": "8 of 8", "same_strongest_shell": true, "mean_change_in_the_largest_principal_value_percent": 6}, "PBEsol": {"overlap_of_the_atoms'_spins": 0.9, "shells_with_the_same_sign_of_a": "8 of 8", "same_strongest_shell": false, "mean_change_in_the_largest_principal_value_percent": 14}}, "host_crystal": {"space_group": "P6_3mc", "primitive_cell_Å": ["3.0779 0.0000 0.0000", "-1.5390 2.6655 0.0000", "0.0000 0.0000 10.0772"], "supercell_matrix": [[0, 4, 0], [2, -1, -1], [-5, -2, 0]], "nearest_image_Å": 12.3}, "run_times": ["a rough start in PBEsol or PBEsol+U, an HSE06 relaxation, and the couplings in HSE06 and then in the three other methods, and in PBEsol on a mesh, in VASP (161 atoms): 4,346 s on 16 vCPUs (AMD EPYC)."]}